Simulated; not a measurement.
{"formula": "Ca2CuZn", "space_group": "P4/mmm", "property": "orbital make-up of the electronic states", "method": {"name": "r²SCAN, with Löwdin's projections of the states", "program": "our DFT code", "known_error": "In our tests on 61 crystals, our DFT code and VASP agreed within 0.05 eV on a centre and 1 point on a share nine times in ten, but another choice of orbitals often changes a share by 10 to 60% of itself, and typically moves a centre by 0.1 eV, or by 0.3 for an early metal's d and 0.7 for a metal's p."}, "notes": ["Our DFT code projects the states on free atoms' orbitals, made orthogonal by Löwdin's method, and our own script averages over energy, so counts and shares are approximate.", "A shell's centre is the mean energy of the middle 80% of its filled states, over all its element's atoms, and its marks are the means around their 10% and 90% points. Its count includes its share of the bonds, so a formally empty shell has one too.", "In our tests against measurement (in arXiv:1505.05245 and arXiv:2007.11150), r²SCAN put the d states of Zn and Cd 1.6 to 3.2 eV too high.", "Energies are from the Fermi level, and states are counted down to −12 eV, or −17 for Zn 3d. A shell may have gaps between its marks, so its centre is a mean and needn't be a level. Weight in a distant band can pull a mark far out, and the centre too.", "Densities of states are of both spins, and are converged to about 5%, except beside narrow peaks and in dips. Those at the Fermi level are averaged over about 0.1 eV, so beside a steep edge they take in its tail.", "The empty d shell of Ca is projected on for the shares, and not for the counts.", "The d shell of Ca is wide enough to take in part of the neighbours' states, so its weight at the Fermi level can be too high."], "caution": "Some of these results are doubtful; see the notes after them.", "structure": {"cell": {"a": 5.084, "c": 3.59}, "sites": [["Ca", "2e", 0, 0.5, 0.5], ["Cu", "1a", 0, 0, 0], ["Zn", "1c", 0.5, 0.5, 0]], "relaxed_in": "r²SCAN", "starting_structure": "a calculated one from the Alexandria database"}, "values": {"filled_shells": {"Cu 3d": {"electrons_per_atom": 9.9, "centre_eV": -2.67, "lower_mark_eV": -2.9, "upper_mark_eV": -2.4}, "Zn 3d": {"electrons_per_atom": 10.0, "centre_eV": -7.26, "lower_mark_eV": -7.3, "upper_mark_eV": -7.2}}, "states_at_the_fermi_level_per_eV_per_atom": 0.72, "mean_states_per_eV_per_atom_in_ranges_from_the_fermi_level": {"−1.5 to 0 eV": 0.46, "−0.3 to 0 eV": 0.8, "0 to 0.3 eV": 0.65, "0 to 1.5 eV": 0.54}, "shares_at_the_fermi_level_percent": {"Ca 3d": 50, "Cu 3d": 2, "the rest": 48}, "states_at_the_fermi_level_per_eV_per_atom_of_its_element": {"Ca 3d": 0.72, "Cu 3d": 0.067, "Zn 3d": 0.006}}, "ground_state": {"method": "r²SCAN", "program": "our DFT code", "energy_above_hull_meV_per_atom": 88, "magnetic_order": "none"}, "notes_on_the_results": {"notes": ["Within 1.5 eV of the Fermi level the density of states, per eV and atom and averaged over about 0.1 eV, is highest (0.83) at −0.25 eV. It stays above half of that from −0.62 to +0.88 eV. Within 1.5 eV of the Fermi level it is lowest (0.21) at the lower end of that range.", "The rest of the states lies in shells that aren't named, such as most elements' outer s, or in no orbital, as between the atoms. At the Fermi level it is so large that the named shells are a poor description. Most metals' empty p shells aren't projected on, so their neighbours' counts and shares take in part of that weight.", "The remaining notes are on the crystal's structure and ground state.", "The crystal's relaxation began in space group Cmmm with 4 atoms in the primitive cell, and ended within 0.03 Å of the higher symmetry of space group P4/mmm.", "Another structure of this formula, one from OQMD in space group Amm2, lies 83 meV per atom below the crystal."]}, "run_times": {"this_property": ["Our DFT code, r²SCAN single point with density of states, 2 runs (4 atoms, 490 k-points, 3,042-point k-mesh for the density of states): 12 s each on 4 vCPUs (AMD EPYC).", "Of these, the runs added for the analysis of the shells (methods run: r²SCAN) used 48 vCPU-seconds.", "Of these, the runs added for the analysis of the Fermi level (methods run: r²SCAN) used 48 vCPU-seconds.", "A calculation may also rest on runs that weren't added for it."]}}